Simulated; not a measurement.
{"formula": "CeNbO4Cl", "space_group": "C2/m", "property": "refractive index and optical absorption", "method": {"name": "r²SCAN by independent particles, moved to HSE06's gap, without excitons, local fields, phonons or spin–orbit coupling", "program": "dft", "known_error": "In our tests on 54 crystals with direct gaps over 1.2 eV, it missed the refractive index measured below the gap by 3% on average, while Abbe numbers were about a quarter too high, and absorption near the edge was often only half the measured."}, "notes": ["r²SCAN misplaces the f levels of Ce, so the transitions from or to them are unreliable.", "The onsets share the error of HSE06's gap. In our three tests on gaps that end in an empty f level, HSE06 without spin–orbit coupling lay 0 to 1.1 eV above the measured optical gap.", "The remaining notes are on the crystal's structure and ground state.", "The gap in r²SCAN is typically 20 to 30% too narrow, by our tests."], "caution": "Some of these results are doubtful; see the notes after them.", "values": {"refractive_index_at_long_wavelengths": 2.12, "electronic_permittivity": 4.51, "refractive_index_at_589_nm": 2.27, "refractive_index_at_589_nm_by_polarisation": {"along b": 2.16, "nearly perpendicular to the ab plane": 2.28, "at 9° from a": 2.37}, "birefringence_at_long_wavelengths": 0.152, "birefringence_at_589_nm": 0.215, "abbe_number": 7.6, "onset_of_direct_absorption_at_1_per_μm_eV": 2.9, "onset_above_band_gap_eV": 0.17, "onset_of_direct_absorption_at_10_per_μm_eV": 3.11, "direct_absorption_at_589_nm_per_μm": 0, "efficiency_of_an_ideal_solar_cell_0.5_μm_thick_by_direct_absorption_percent": 5.9}, "structure": {"cell": {"a": 10.602, "b": 7.237, "c": 6.943, "beta": 109.14}, "sites": [["Ce", "4i", 0.232, 0, 0.1248], ["Nb", "4i", 0.3671, 0, 0.7402], ["O", "4i", 0.3064, 0, 0.4625], ["O", "4i", 0.4487, 0, 0.1702], ["O", "8j", 0.2084, 0.3051, 0.1596], ["Cl", "4i", 0.0047, 0, 0.7655]], "relaxed_in": "r²SCAN", "starting_structure": "a calculated one from the Alexandria database"}, "ground_state": {"method": "r²SCAN", "program": "dft", "energy_above_hull_meV_per_atom": 60, "magnetic_order": "none"}, "notes_on_the_results": {"notes": ["Every transition is moved up by 1.13 eV, which makes the least direct gap 2.78 eV, as in HSE06. The band gap in HSE06 is 2.74 eV, and without phonons nothing is absorbed between the two.", "The transition across r²SCAN's least direct gap, at Γ, is forbidden or nearly so: its Kane energy 2|p|²/m is under 0.01 eV. No transition at that point up to 3.0 eV higher has a mean Kane energy of 1 eV.", "Some polarisation reaches 1 per μm at 2.83 eV, and at 3.00 eV all of them do, a spread of 0.17 eV. The first polarisation lies at 22° from c and the last along b, 90° apart.", "Up to 10 eV, the mean ε₂, smoothed by 0.1 eV, has peaks of 4.6 at 3.4 eV and 4.2 at 7.1 eV.", "Sunlight (AM1.5G) offers 3.7 mA/cm² above the band gap of 2.74 eV, of which a film 500 nm thick on a mirror, with no reflection at its front, absorbs 2.7. With only the radiative loss of a perfect absorber with that gap, a film's efficiency would be 5.9%.", "Spin–orbit coupling, which is left out, narrows the least direct gap by 0.08 eV, and may move the onsets by as much. The Abbe number would be lower, with the edge so near to blue light."]}, "run_times": {"this_property": ["HSE06 single point with band energies (14 atoms, 48 k-points, bands at 6 k-points): 2.9 min on 16 vCPUs (Intel Xeon).", "r²SCAN single point with independent-particle optics (14 atoms, 75 k-points, 141 bands, k·p interpolation between the k-points): 2.7 min on 4 vCPUs (Intel Xeon).", "r²SCAN single point with independent-particle optics (14 atoms, 75 k-points, 1 k-point for the optics, 56 empty bands): 62 s on 4 vCPUs (Intel Xeon).", "Together these used 61 vCPU-minutes."]}}